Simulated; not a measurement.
{"formula": "C3H6KNO5", "space_group": "P2_1/c", "property": "spin–orbit splittings at the band edges", "method": {"name": "r²SCAN with spin–orbit coupling", "program": "dft", "known_error": "In our tests on 11 semiconductors with no atom heavier than tellurium, r²SCAN's split-off energies were typically 5% under the measured ones (in Carrier and Wei, arXiv:cond-mat/0403409), while its gaps are usually too narrow, and its spin splittings have had only one test against measurement (Sakano et al., arXiv:1205.3005)."}, "notes": ["The bands, and so the gap, were made self-consistent with spin–orbit coupling, with no atom moved.", "The crystal has an inversion, which with time reversal keeps every level twofold, so no band's spins are split.", "Coordinates of k are in the reciprocal axes of the conventional cell.", "The remaining notes are on the crystal's structure and ground state.", "The gap in r²SCAN+rVV10 is typically 20 to 30% too narrow, by our tests."], "values": {"r²SCAN_gap_without_the_coupling_eV": 4.99, "r²SCAN_gap_with_the_coupling_eV": 4.99, "valence_top_at": "near k = (0.13, 0, 0.25)", "conduction_bottom_at": "Γ", "valence_spin_splitting_meV": 0, "valence_spin_splitting_coefficient_α_eV_Å": 0, "conduction_spin_splitting_meV": 0, "conduction_spin_splitting_coefficient_α_eV_Å": 0}, "structure": {"cell": {"a": 7.407, "b": 12.794, "c": 6.757, "beta": 105.12}, "sites": [["K", "4e", 0.0015, 0.1395, 0.1], ["C", "4e", 0.2983, 0.6715, 0.8908], ["C", "4e", 0.3573, 0.142, 0.5783], ["C", "4e", 0.4959, 0.6851, 0.021], ["O", "4e", 0.0296, 0.5654, 0.8183], ["O", "4e", 0.1936, 0.1769, 0.516], ["O", "4e", 0.2277, 0.7325, 0.7498], ["O", "4e", 0.2742, 0.0132, 0.0443], ["O", "4e", 0.4043, 0.07, 0.7101], ["N", "4e", 0.2066, 0.5894, 0.9381], ["H", "4e", 0.0584, 0.107, 0.6212], ["H", "4e", 0.2635, 0.5379, 0.0524], ["H", "4e", 0.3161, 0.0352, 0.9253], ["H", "4e", 0.3823, 0.5197, 0.638], ["H", "4e", 0.4794, 0.2317, 0.9487], ["H", "4e", 0.4826, 0.1456, 0.3309]], "relaxed_in": "r²SCAN+rVV10", "starting_structure": "a measured one from the Crystallography Open Database"}, "ground_state": {"method": "r²SCAN+rVV10", "program": "dft", "energy_above_hull_meV_per_atom": 193, "magnetic_order": "none"}, "notes_on_the_results": {"notes": ["Without the coupling, neither edge is a threefold level that lies clear of the other bands, so no split-off energy is given."]}, "run_times": {"this_property": ["r²SCAN single point, 2 runs (64 atoms): 9 s (20 k-points) and 24 s (60 k-points) on 16 vCPUs (AMD EPYC).", "r²SCAN single point with band energies, 3 runs (64 atoms, 20 k-points): from 13 s (bands at 17 k-points) to 42 s (bands at 74 k-points) on 16 vCPUs (AMD EPYC), summing to 72 s.", "r²SCAN+SOC single point with band energies (64 atoms, 20 k-points, with a search for the band edges over many further k-points): 28 s on 16 vCPUs (AMD EPYC).", "Together these used 35 vCPU-minutes."]}}